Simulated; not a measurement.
{"formula": "TiNb5Co6", "space_group": "Immm", "property": "magnetic ground state among collinear orders", "method": {"name": "r²SCAN", "program": "dft", "known_error": "On metals of V to Ni other than oxides and halides in our tests, it told rightly whether a magnet has a net moment or is an antiferromagnet in 82 of 96, made strong magnets' net moments 14% too large on average, and gave moments to 13 of 22 that have no magnetic order. Its competing phases and elements may have used any of our builds. Put on one zero, their energies agreed within 0.13 meV per atom in nine of ten, but about one magnetic run in fifty ended in another state."}, "notes": ["The moments are spins alone, and a site's is that within a sphere whose radius is about 0.4 of its atom's shortest bond.", "A label such as Nb1 counts that element's sites, in the structure's order.", "The polarisation is averaged over about 0.1 eV.", "Moments that are too large can reverse the polarisation's sign, as they do in iron.", "r²SCAN puts the magnetic metals Cr, Fe and Co too low in energy beside many of their compounds, so one that has been made can seem unstable, most of all where that element is among its competing phases.", "In our tests r²SCAN made most magnetic metals' net moments too large, a few by over half. A weak moment can be several times too large, and even a large one may not be real."], "caution": "Some of these results are doubtful; see the notes after them.", "values": {"magnetic_order": "ferromagnetic", "kind_of_order_is_decided_in_this_method": true, "net_moment_μB_per_formula_unit": 10.6, "magnetisation_T": 0.71, "site_moments_μB": {"Ti": -0.07, "Nb1": 0.21, "Nb2": 0.24, "Nb3": 0.17, "Co1": 1.67, "Co2": 1.67}, "spin_polarisation_at_fermi_level_percent": 45, "list_of_orders": [{"order": "parallel spins", "energy_meV_per_magnetic_atom": 0}, {"order": "spins opposed in none of the Co1–Co1 pairs at 2.98 Å, none of the Co2–Co2 pairs at 3.02 Å, none of the Co1–Co2 pairs at 3.05 Å and 2/3 of the Co2–Co2 pairs at 3.11 Å", "energy_meV_per_magnetic_atom": 31}, {"order": "spins opposed in all of the Co1–Co1 pairs at 2.98 Å, none of the Co2–Co2 pairs at 3.02 Å, half of the Co1–Co2 pairs at 3.05 Å and 2/3 of the Co2–Co2 pairs at 3.11 Å", "energy_meV_per_magnetic_atom": 37}]}, "structure": {"cell": {"a": 4.339, "b": 6.136, "c": 13.005}, "sites": [["Ti", "2a", 0, 0, 0], ["Nb", "2d", 0.5, 0, 0.5], ["Nb", "4i", 0, 0, 0.3341], ["Nb", "4j", 0.5, 0, 0.1678], ["Co", "4h", 0, 0.2574, 0.5], ["Co", "8l", 0, 0.2464, 0.1647]], "relaxed_in": "r²SCAN", "starting_structure": "a calculated one from the Alexandria database"}, "ground_state": {"method": "r²SCAN", "program": "dft", "energy_above_hull_meV_per_atom": 4}, "notes_on_the_results": {"notes": ["By their coarse meshes of k-points, the list's energies can be several meV off.", "This is the lowest state found from 23 collinear starts. The list's distances and energies, per Co, are from rougher runs with fewer k-points, on the structure relaxed from parallel spins. With the two compared states relaxed and with the full k-points, the best other state of short period (spins opposed in none of the Co1–Co1 pairs at 2.98 Å, none of Co2–Co2 at 3.02 Å, all of Co1–Co2 at 3.05 Å and none of Co2–Co2 at 3.11 Å) lies 44 meV per Co higher. An order that turns over less often, as with two layers up and two down, or unevenly, as with one spin in four, lies closer to parallel spins, at +31 meV per Co with the full k-points, but isn't counted as the best other state. At least one more order whose period is longer than the shortest in its direction lies closer too, and isn't counted either. The list leaves out further states, from +40 up."]}}